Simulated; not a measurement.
{"formula": "Y3FeGa3Sn2", "space_group": "P-62m", "property": "magnetic ordering temperature, exchange couplings and magnons", "method": {"name": "r²SCAN linear response, with a classical Monte Carlo", "program": "The DFT code and UppASD 6.0.2"}, "notes": ["The spins are turned slightly, with all the electrons free to relax, and the energy is mapped on E = −Σ J e·e over pairs of unit vectors, so a positive J favours parallel spins.", "The model leaves out anisotropy, which can hold a collinear order against a small gain.", "The Curie–Weiss temperature is much rougher than an ordering temperature, and can have the wrong sign where couplings compete.", "A coupling's neighbours are the number of such pairs that an atom of its first site has, on average.", "The values leave out spin–orbit coupling.", "The remaining notes are on the crystal's structure and ground state.", "r²SCAN puts the magnetic metals Cr, Fe and Co too low in energy beside many of their compounds, so one that has been made can seem unstable, most of all where that element is among its competing phases.", "r²SCAN can give a metal moments that are too large, or that the real one lacks, and can choose the wrong order."], "caution": "Some of these results are doubtful; see the notes after them.", "values": {"neel_temperature_K": null, "mean_field_temperature_K": null, "curie_weiss_temperature_K": -751, "model_keeps_the_order": false, "magnon_bandwidth_meV": null, "mean_spins_with_what_they_induce_μB": {"Fe": 1.57}, "chief_couplings": [{"pair": "Fe–Fe", "distance_Å": 4.26, "neighbours": 2, "spins": "opposed", "J_meV": -90.7}, {"pair": "Fe–Fe", "distance_Å": 8.44, "neighbours": 8, "spins": "parallel", "J_meV": -1.5}, {"pair": "Fe–Fe", "distance_Å": 8.44, "neighbours": 4, "spins": "opposed", "J_meV": -1.0}, {"pair": "Fe–Fe", "distance_Å": 8.52, "neighbours": 2, "spins": "parallel", "J_meV": -3.6}]}, "structure": {"cell": {"a": 7.282, "c": 4.258}, "sites": [["Y", "3f", 0.3831, 0, 0], ["Fe", "1a", 0, 0, 0], ["Ga", "3g", 0.7827, 0, 0.5], ["Sn", "2d", "1/3", "2/3", 0.5]], "relaxed_in": "r²SCAN", "starting_structure": "a calculated one from the Alexandria database"}, "ground_state": {"method": "r²SCAN", "program": "dft", "energy_above_hull_meV_per_atom": 127, "magnetic_order": "antiferromagnetic", "kind_of_order_is_decided_in_this_method": null}, "notes_on_the_results": {"notes": ["In this calculation it is a metal.", "All of one atom's couplings add up to: Fe +164 meV. In such a sum each counts as positive where it favours this order. The model fades them out between 12 and 24 Å, and each sum is of the faded ones, though the chief couplings are given whole. In the model, parallel spins lie 179 meV per spin above this order, with the structure held.", "Cooled in UppASD, the model ends in another collinear order, 18 meV per spin below this order. That gain is 18.1% of the cooled state's energy. In that state the Fe–Fe pairs at 8.44 Å that are parallel in this order have a mean cosine of −1.00, and the Fe–Fe pairs at 11.21 Å that are opposed in this order have a mean cosine of +1.00.", "In a classical Monte Carlo (UppASD) the cooled state orders at 359 K, against 773 K in mean field. Since that state isn't the collinear order that was calculated, neither of its temperatures is given as a value.", "The response is on a k-mesh of 288 points, with a smearing of 0.1 eV.", "A metal's distant couplings converge slowly. In our test on 142 metals of up to 16 atoms, by the force theorem, a k-mesh 1.5 times as fine, with the couplings faded out by 36 Å, changed the mean-field temperature by a median 1%. It changed those stiffnesses and magnon speeds that we would give as values by a median 3%, and one in ten by over 14%, and it reversed the order's stability against small turns in 9 of the metals.", "The remaining notes are on the crystal's structure and ground state.", "Whether the kind of order is decided isn't given, since it didn't pass our checks.", "In its magnetic order, a distortion shifts atoms by up to 0.02 Å, which is averaged out in the structure that is given."]}, "run_times": {"this_property": ["r²SCAN single point (18 atoms, 48 k-points, spin-polarised, light settings): 17 s on 4 vCPUs (AMD EPYC).", "r²SCAN single point with exchange couplings (18 atoms, 288 k-points, spin-polarised): 17 min on 16 vCPUs (Intel Xeon).", "UppASD, classical Heisenberg Monte Carlo temperature scan with the model's ground state (2 spins and 298 couplings per cell, supercells of some thousands of spins): 5.1 min on 2 vCPUs (AMD EPYC).", "Together these used 4.8 vCPU-hours."]}}